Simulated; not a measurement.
{"formula": "Sr2PdBi3", "space_group": "Pmm2", "property": "orbital make-up of the electronic states", "method": {"name": "r²SCAN+rVV10, with Löwdin's projections of the states", "program": "our DFT code", "known_error": "In our tests on 61 crystals, our DFT code and VASP agreed within 0.05 eV on a centre and 1 point on a share nine times in ten, but another choice of orbitals often changes a share by 10 to 60% of itself, and typically moves a centre by 0.1 eV, or by 0.3 for an early metal's d and 0.7 for a metal's p."}, "notes": ["Our DFT code projects the states on free atoms' orbitals, made orthogonal by Löwdin's method, and our own script averages over energy, so counts and shares are approximate.", "A shell's centre is the mean energy of the middle 80% of its filled states, over all its element's atoms, and its marks are the means around their 10% and 90% points. Its count includes its share of the bonds, so a formally empty shell has one too.", "Energies are from the Fermi level, and states are counted down to −12 eV, or −17 for Bi 6s and Bi 6p. A shell may have gaps between its marks, so its centre is a mean and needn't be a level. Weight in a distant band can pull a mark far out, and the centre too.", "Densities of states are of both spins, and are converged to about 5%, except beside narrow peaks and in dips. Those at the Fermi level are averaged over about 0.1 eV, so beside a steep edge they take in its tail.", "The rest of the states lies in shells that aren't named, such as most elements' outer s, or in no orbital, as between the atoms. Most metals' empty p shells aren't projected on, so their neighbours' counts and shares take in part of that weight.", "The empty d shell of Sr is projected on for the shares, and not for the counts.", "The d shell of Sr is wide enough to take in part of the neighbours' states, so its weight at the Fermi level can be too high.", "These states are calculated without spin–orbit coupling, which would split Bi 6p."], "structure": {"cell": {"a": 4.508, "b": 4.897, "c": 8.833}, "sites": [["Sr", "1a", 0, 0, 0], ["Sr", "1b", 0, 0.5, 0.4641], ["Pd", "1c", 0.5, 0, 0.2882], ["Bi", "1c", 0.5, 0, 0.5922], ["Bi", "1d", 0.5, 0.5, 0.1686], ["Bi", "1d", 0.5, 0.5, 0.8065]], "relaxed_in": "r²SCAN+rVV10", "starting_structure": "a calculated one from the Alexandria database"}, "values": {"filled_shells": {"Pd 4d": {"electrons_per_atom": 9.5, "centre_eV": -2.66, "lower_mark_eV": -3.8, "upper_mark_eV": -1.4}, "Bi 6s": {"electrons_per_atom": 1.8, "centre_eV": -10.78, "lower_mark_eV": -12.1, "upper_mark_eV": -6.6}, "Bi 6p": {"electrons_per_atom": 3.9, "centre_eV": -2.3, "lower_mark_eV": -4.5, "upper_mark_eV": -0.4}}, "states_at_the_fermi_level_per_eV_per_atom": 0.29, "mean_states_per_eV_per_atom_in_ranges_from_the_fermi_level": {"−1.5 to 0 eV": 0.65, "−0.3 to 0 eV": 0.49, "0 to 0.3 eV": 0.21, "0 to 1.5 eV": 0.38}, "shares_at_the_fermi_level_percent": {"Bi 6p": 60, "Sr 4d": 20, "Pd 4d": 10, "Bi 6s": 5, "the rest": 6}, "states_at_the_fermi_level_per_eV_per_atom_of_its_element": {"Sr 4d": 0.17, "Pd 4d": 0.17, "Bi 6s": 0.027, "Bi 6p": 0.35}}, "ground_state": {"method": "r²SCAN+rVV10", "program": "our DFT code", "energy_above_hull_meV_per_atom": 116, "magnetic_order": "none"}, "notes_on_the_results": {"notes": ["Within 1.5 eV of the Fermi level the density of states, per eV and atom and averaged over about 0.1 eV, is highest (0.93) at −0.45 eV. Within 1.5 eV of the Fermi level it is lowest (0.17) at +0.30 eV."]}, "run_times": {"this_property": ["Our DFT code, r²SCAN+rVV10 single point with density of states, 2 runs (6 atoms, 224 k-points, 1,680-point k-mesh for the density of states): 49 to 62 s each on 16 vCPUs (Intel Xeon).", "Of these, the runs added for the analysis of the shells (methods run: r²SCAN+rVV10) used 13 vCPU-minutes.", "Of these, the runs added for the analysis of the Fermi level (methods run: r²SCAN+rVV10) used 17 vCPU-minutes.", "A calculation may also rest on runs that weren't added for it."]}}